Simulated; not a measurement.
{"formula": "Zr2ZnGa3", "space_group": "Fmmm", "property": "optical response and colour of a metal", "method": {"name": "r²SCAN", "program": "dft", "known_error": "In our tests on 21 metals, its reflectance near 633 nm missed the measured one by 4 percentage points in the median, but by 19 to 28 in copper, TiN and AuAl₂, and in an earlier test by 38 in VN."}, "notes": ["The spectrum is that of independent particles, without local fields or spin–orbit coupling. The free electrons' damping isn't calculated, but taken as 0.1 eV. The transitions between bands are smeared by 0.1 eV, and their lifetimes, which would smooth peaks and dips, are left out.", "A reflectance is a flat surface's at normal incidence, and the colour is that of its mirror reflection in daylight. They and ε are means over polarisations. The film is free-standing and has that mean ε, and the sunlight is AM1.5G. The sphere is far smaller than the wavelength, and a value for a range is a mean over photon energy. The dip is the lowest clear local minimum from 390 to 750 nm, and its place is only rough.", "The lowest plasmon is taken as the first energy at which ε₁ rises through zero with an ε₂ under 2, or under 5 if that zero is sharp. The strongest peak of energy loss can lie far higher. Over 8 eV ε₁ often grazes zero, so the plasmon can be many eV wide, and another zero could have counted. Its energy hasn't been tested against measurement."], "values": {"unscreened_plasma_energy_of_free_electrons_eV": 4.11, "least_unscreened_plasma_energy_over_polarisations_eV": 2.7, "polarisation_of_plasmon_and_onset": "along a", "lowest_plasmon_eV": 16.0, "interband_onset_eV": null, "reflectance_percent": {"450 nm": 46, "550 nm": 48, "633 nm": 49, "650 nm": 49}, "permittivity_at_633_nm": {"ε1": 6.7, "ε2": 18}, "dip_in_reflectance": {"wavelength_nm": 450, "reflectance_percent": 46}, "interband_ε2": {"0.5 eV": 35, "0.75 eV": 27, "1 eV": 24, "1.25 eV": 22, "1.5 eV": 21, "2 eV": 18, "3 eV": 18, "5 eV": 14}, "colour_CIELAB": {"L*": 75, "a*": 0, "b*": 2, "C*": 2}, "sunlight_absorbed_by_an_opaque_piece_percent": 47, "daylight_through_a_10_nm_film_percent": 25, "width_of_hyperbolic_range_eV": 0.0, "absorption_of_a_small_sphere_in_water_um2_per_um3": {"400 to 700 nm": 11, "700 to 1350 nm": 5.4}, "mean_interband_ε2_from_800_to_2500_nm": 25}, "structure": {"cell": {"a": 6.675, "b": 8.456, "c": 14.65}, "sites": [["Zr", "8f", 0.25, 0.25, 0.25], ["Zr", "8g", 0.2485, 0, 0], ["Zn", "8i", 0, 0, 0.3334], ["Ga", "8i", 0, 0, 0.1683], ["Ga", "16m", 0, 0.2475, 0.4161]], "relaxed_in": "r²SCAN", "starting_structure": "a calculated one from the Alexandria database"}, "ground_state": {"method": "r²SCAN", "program": "dft", "energy_above_hull_meV_per_atom": 48, "magnetic_order": "none"}, "notes_on_the_results": {"notes": ["The free electrons' plasma energy is 4.11 eV (6.0 along a, 2.7 along b and 2.7 along c). The plasmon is given for light polarised along a, where the crystal conducts best. That polarisation's ε₁ first rises through zero at 1.32 eV, but with an ε₂ of 23 that is too damped to count as a plasmon. The lowest zero that is sharp, or has little loss, is the plasmon at 16.00 eV.", "For light polarised along a, the ε₂ of the transitions between bands is already over 1 at 0.3 eV, the lowest energy that is looked at, so no onset is given. A clear window, in which it stays under 1 just above the plasmon, is looked for only where the plasmon lies under 5 eV.", "At 633 nm, by axis, ε is −1.2 + 20i along a, 11 + 17i along b and 11 + 17i along c. Depending on the polarisation, it reflects 55% along a, 46% along b and 46% along c, a contrast of 9 points.", "The absorption of a small sphere of it in water has no strong, clear peak between 0.5 and 5 eV, but rises to 43 μm² per μm³ by 5 eV. The sphere's plasmon needs ε₁ near −3.5 and a small ε₂.", "From 1.52 eV to 2.37 eV, ε₁ is negative for one polarisation and positive for another, and that is the widest of several such stretches. But to count as hyperbolic it has to be larger in size than ε₂ in both, and no such range is 0.05 eV wide. Within that stretch it comes nearest at 1.72 eV, where ε is −2.1 + 23i along a, 9.2 + 18i along b and 9.3 + 17i along c."]}, "run_times": {"this_property": ["r²SCAN single point with independent-particle optics (12 atoms, 297 k-points, 159 bands, k·p interpolation between the k-points): 3.7 min on 4 vCPUs (Intel Xeon)."]}}